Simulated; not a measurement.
{"formula": "Tb7CoI12", "space_group": "R-3", "property": "electric field gradients and quadrupole couplings", "method": {"name": "r²SCAN+rVV10", "program": "our DFT code", "known_error": "In our tests on 74 crystals, 83 quadrupole couplings of various elements lay typically 10% from the measured ones, and within 25% four times in five, though small ones can be far off."}, "notes": ["The gradients are for atoms at rest. Vzz is the tensor's principal value of largest size. A coupling is the size of eQVzz/h, for the isotope's tabulated quadrupole moment Q (Stone, IAEA, INDC(NDS)-0833, 2021). A site's number counts its element's sites in the structure's order.", "Spin–orbit coupling is left out, which can move the gradients at and beside I. In our tests it moved some heavy elements' by next to nothing, and Bi's in Bi₂Se₃ by over half.", "Any hyperfine field from the 4f moments of Tb is left out.", "The remaining notes are on the crystal's structure and ground state.", "Tb is calculated as trivalent, with its 4f electrons held in the core, so their moment and levels are left out. Its PAW file is pslibrary's, regenerated with an added f projector that was set by agreement with VASP.", "The ground state's values with spin–orbit coupling are our DFT code's without it, plus the changes that VASP finds in r²SCAN, since our DFT code can't add it with our PAW files that hold 4f electrons in the core."], "caution": "Some of these results are doubtful; see the notes after them.", "values": {"sites": {"Tb1": {"Vzz_1e21_V_per_m2": null}, "Tb2": {"Vzz_1e21_V_per_m2": null}, "Co": {"Vzz_1e21_V_per_m2": -0.65, "asymmetry": 0.0, "isotope": "59Co", "quadrupole_coupling_size_MHz": 6.63, "highest_NQR_line_MHz": 1.42}, "I1": {"Vzz_1e21_V_per_m2": 15.7, "asymmetry": 0.9, "Vzz_axis": "towards a neighbouring Tb", "isotope": "127I", "quadrupole_coupling_size_MHz": 261, "highest_NQR_line_MHz": 70.0}, "I2": {"Vzz_1e21_V_per_m2": -6.89, "asymmetry": 0.72, "Vzz_axis": "at right angles to c", "isotope": "127I", "quadrupole_coupling_size_MHz": 115, "highest_NQR_line_MHz": 31.8}}}, "structure": {"cell": {"a": 15.34, "c": 10.715}, "sites": [["Tb", "3a", 0, 0, 0], ["Tb", "18f", 0.043, 0.1563, 0.3629], ["Co", "3b", 0, 0, 0.5], ["I", "18f", 0.0162, 0.5874, 0.1601], ["I", "18f", 0.0508, 0.1819, 0.8389]], "relaxed_in": "r²SCAN+rVV10", "starting_structure": "a calculated one from the Materials Project"}, "ground_state": {"method": "r²SCAN+rVV10", "program": "our DFT code", "energy_above_hull_meV_per_atom": 0, "magnetic_order_without_4f_moments": "none"}, "notes_on_the_results": {"notes": ["In 10²¹ V/m², Vzz comes out as +1.35 (asymmetry 0.00) at Tb1 and −11.3 (asymmetry 0.35) at Tb2. That isn't given as a value, since the 4f electrons are frozen as a round shell, which leaves out their own gradient.", "By Löwdin's projections, I1's p orbital along the axis of Vzz holds 1.71 electrons, and the two across it 1.83 each on average; I2's p orbital along the axis of Vzz holds 1.78 electrons, and the two across it 1.73 each on average. These counts move charge from anions to cations, so they compare only between sites with like neighbours, and to about 0.03 electron. In our tests an imbalance of under 0.2 electron followed the gradient poorly.", "Where the asymmetry is near 1, Vzz's sign and axis say little.", "The remaining notes are on the crystal's structure and ground state.", "The ground state's band edges weren't searched for again with spin–orbit coupling, so its gap with that may be too wide.", "In r²SCAN+rVV10, a gap as narrow as this crystal's is often half the real one, or less."]}, "run_times": {"this_property": ["Our DFT code, r²SCAN+rVV10 single point with electric field gradients (20 atoms, 4×4×4 k-mesh): 32 s on 16 vCPUs (AMD EPYC).", "Our DFT code, r²SCAN+rVV10 single point (20 atoms, 4×4×4 k-mesh): 38 s on 16 vCPUs (AMD EPYC).", "Together these used 19 vCPU-minutes."]}}